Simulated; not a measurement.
{"formula": "Sc2ZnAs", "space_group": "Amm2", "property": "relaxed structure and formation energy", "method": {"name": "r²SCAN", "program": "dft", "known_error": "On compounds other than oxides and halides in our tests, it missed measured formation enthalpies by 0.06 eV per atom and volumes by 1.6% on average. Its competing phases and elements may have used any of our builds. Put on one zero, their energies agreed within 0.13 meV per atom in nine of ten, but about one magnetic run in fifty ended in another state."}, "notes": ["A learned potential took the relaxation's first steps, and DFT finished it. No distortion of lower symmetry was looked for, except any that an order of spins or orbitals brings, so the crystal may be unstable against one.", "The hull is built from a list of measured and predicted phases of these elements, in the same method. Most of those were relaxed by a learned potential and then loosely by DFT, which in a few left the potential's cell as it was.", "In our tests the cohesive energies of 22 transition metals missed by 0.4 eV per atom on average, and a compound carries its elements' errors in proportion.", "The states at the Fermi level are averaged over about 0.1 eV.", "A label such as Sc1 counts that element's sites, in the structure's order.", "The formation energy is relative to hcp Sc (ferromagnetic in r²SCAN, unlike the real metal; the moments lower that metal by about 40 meV per Sc atom), hcp Zn and black As (not its usual form).", "Our list of phases has no other structure of this formula, so none was compared."], "values": {"formation_energy_eV_per_atom": -0.898, "energy_above_hull_meV_per_atom": 102, "cohesive_energy_eV_per_atom": 4.0, "band_gap_eV": 0.0, "states_at_fermi_level_per_eV_per_atom": 0.6, "unenhanced_sommerfeld_coefficient_mJ_per_K2_per_mol_of_atoms": 1.42, "density_g_per_cm3": 5.04, "volume_Å3_per_atom": 18.97, "magnetic_order": "none", "dimensions_of_bonding": 3, "is_polar": true, "nearest_neighbours_Å": {"Zn–As": 2.58, "Sc–Zn": 2.76}, "neighbours": {"Sc1": "3 Zn (1 at 2.76 and 2 at 3.05 Å), 4 As at 2.79 Å and 6 Sc (2 at 3.45 and 4 at 3.51 Å)", "Sc2": "4 Zn at 2.79 Å, 3 As (1 at 2.80 and 2 at 3.01 Å) and 6 Sc (2 at 3.45 and 4 at 3.51 Å)", "Zn": "2 As at 2.58 Å and 7 Sc (1 at 2.76, 4 at 2.79 and 2 at 3.05 Å)", "As": "2 Zn at 2.58 Å and 7 Sc (4 at 2.79, 1 at 2.80 and 2 at 3.01 Å)"}, "shortest_distances_of_other_pairs_Å": {"Zn–Zn": 3.81}, "lowest_mixture_of_other_formulas": [{"formula": "ScAs", "space_group": "Fm-3m", "share_of_atoms": 0.5, "formation_energy_eV_per_atom": -1.593, "structure_is_from": "the Materials Project"}, {"formula": "ScZn", "space_group": "Pm-3m", "share_of_atoms": 0.5, "formation_energy_eV_per_atom": -0.407, "structure_is_from": "the Materials Project"}], "energy_above_that_mixture_meV_per_atom": 102}, "structure": {"cell": {"a": 3.807, "b": 3.917, "c": 10.177}, "sites": [["Sc", "2a", 0, 0, 0], ["Sc", "2b", 0.5, 0, 0.2833], ["Zn", "2a", 0, 0, 0.7293], ["As", "2b", 0.5, 0, 0.5583]], "relaxed_in": "r²SCAN", "before_relaxation": {"source": "a calculated one from the Alexandria database", "space_group": "Amm2", "cell": {"a": 3.818, "b": 3.949, "c": 10.218}, "sites": [["Sc", "2a", 0, 0, 0], ["Sc", "2b", 0.5, 0, 0.2823], ["Zn", "2a", 0, 0, 0.7292], ["As", "2b", 0.5, 0, 0.5564]]}}, "notes_on_the_results": {"notes": ["Through its 4 As, Sc1 shares edges with 6 Sc, and corners with 12 Sc (Sc–As–Sc 78 to 155°). Through its 3 As, Sc2 shares edges with 2 Sc, and corners with 14 Sc (Sc–As–Sc 78 to 139°). That count leaves out Zn.", "No lower state came from starting with parallel or opposed spins."]}, "run_times": {"relaxation_and_ground_state": ["The learned potential PET-MAD, first guess at the structure, which DFT may not use (4 atoms): 10 s on 4 vCPUs (Intel Xeon).", "r²SCAN single point, 10 runs: from 5 s (4 atoms, 480 k-points, light settings) to 29 s (8 atoms, 200 k-points, spin-polarised, light settings) on 4 vCPUs, summing to 1.9 min.", "r²SCAN single point (8 atoms, 200 k-points, spin-polarised, light settings): 10 s on 16 vCPUs (AMD EPYC).", "r²SCAN relaxation (4 atoms, 480 k-points, 6 steps): 10 s on 4 vCPUs (AMD EPYC).", "r²SCAN relaxation (4 atoms, 2,880 k-points, 4 steps): 29 s on 16 vCPUs (Intel Xeon).", "r²SCAN single point with band energies (4 atoms, 576 k-points, bands at 462 k-points): 36 s on 4 vCPUs (Intel Xeon).", "Together these used 22 vCPU-minutes."]}}